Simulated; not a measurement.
{"formula": "Rh4PdAl5", "space_group": "P4/mmm", "property": "Bader charges", "method": {"name": "r²SCAN, with Bader's analysis of the density", "program": "our DFT code", "known_error": "In our tests on over 100 crystals, our DFT code's and VASP's mean charges of an element differed by 0.01 e in the median, and by about 0.3 e at most, in perchlorates, where our DFT code's match a calculation with all the electrons."}, "notes": ["Sites are numbered by element in the order of the structure's list, and are given only where an element's atoms differ by 0.05 e or more.", "A Bader charge is not an oxidation state: in a salt it's usually smaller, and in an alloy it also counts how the atoms share the space.", "Our own script averages the atoms' charges, and gives any maximum of the density on a bond between two like atoms of a non-metal or metalloid to those atoms.", "Electrons between the atoms, as in an electride, count as an atom's unless the density has a maximum there."], "values": {"mean_charges_e": {"Rh": -2.13, "Pd": -1.66, "Al": 2.04}, "charges_of_unlike_sites_e": {"Rh1": -2.17, "Rh2": -2.08, "Al1": 2.1, "Al2": 1.95, "Al3": 2.09}, "mean_basin_volumes_Å3": {"Rh": 21.6, "Pd": 21.1, "Al": 5.3}}, "structure": {"cell": {"a": 2.951, "c": 15.418}, "sites": [["Rh", "2g", 0, 0, 0.2058], ["Rh", "2g", 0, 0, 0.4025], ["Pd", "1a", 0, 0, 0], ["Al", "1d", 0.5, 0.5, 0.5], ["Al", "2h", 0.5, 0.5, 0.1061], ["Al", "2h", 0.5, 0.5, 0.3035]], "relaxed_in": "r²SCAN", "starting_structure": "a calculated one from the Alexandria database"}, "ground_state": {"method": "r²SCAN", "program": "our DFT code", "energy_above_hull_meV_per_atom": 19, "magnetic_order": "none"}, "run_times": {"this_property": ["Our DFT code, r²SCAN single point with Bader charges (10 atoms, 676 k-points): 26 s on 4 vCPUs (AMD EPYC)."]}}